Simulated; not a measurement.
{"formula": "YIr3B2", "space_group": "P6/mmm", "property": "Raman spectrum", "method": {"name": "harmonic modes at Γ, from force constants by perturbation theory in r²SCAN", "program": "The DFT code, with our own scripts for the modes and their symmetries", "known_error": "In our tests on 8 metals, half of 23 measured Raman lines were met within 2.1%, but three were 13 to 15% off."}, "notes": ["Only a few kinds of bond are examined in naming a mode's motion, so it may also stretch others.", "The lines' areas aren't calculated.", "The k-points can move a metal's low modes far: in our tests a denser mesh raised one by half in one metal, and made a large imaginary one real in another.", "The values leave out spin–orbit coupling."], "caution": "Some of these results are doubtful; see the notes after them.", "values": {"lines_allowed_by_symmetry": 1, "strongest_line_cm-1": 537, "strongest_line_percent_of_area": null, "strongest_line_efficiency_1e-9_per_cm_per_sr": null, "total_efficiency_1e-9_per_cm_per_sr": null, "lines": [{"frequency_cm-1": 537, "symmetry": "E2g", "kinetic_energy_and_motion": "B 100%; stretches Ir–B"}], "optical_modes_by_where_symmetry_allows_them": {"Raman": "E2g", "infrared": "2A2u + 3E1u", "neither Raman nor infrared": "B1g + B1u + B2u + E2u"}}, "structure": {"cell": {"a": 5.444, "c": 3.125}, "sites": [["Y", "1a", 0, 0, 0], ["Ir", "3g", 0.5, 0, 0.5], ["B", "2c", "1/3", "2/3", 0]], "relaxed_in": "r²SCAN", "starting_structure": "a measured one from the Crystallography Open Database"}, "ground_state": {"method": "r²SCAN", "program": "dft", "energy_above_hull_meV_per_atom": 13, "magnetic_order": "none"}, "notes_on_the_results": {"notes": ["In r²SCAN the crystal has no gap, so any laser would be in resonance.", "A separate calculation of its harmonic spectrum, by frozen waves, found no imaginary mode at its own wavevectors.", "The remaining notes are on the crystal's structure and ground state.", "The crystal's relaxation began in space group C2/m with 6 atoms in the primitive cell, and ended within 0.03 Å of the higher symmetry of space group P6/mmm."]}, "run_times": {"this_property": ["r²SCAN DFPT Γ-point phonons with their ground state (6 atoms, 1,080 k-points): 5.8 min on 16 vCPUs (Intel Xeon)."]}}